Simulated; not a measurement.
{"formula": "Li2Fe2O(PO4)2F", "space_group": "P1", "property": "band gap", "method": {"name": "HSE06, without phonons or spin–orbit coupling", "program": "dft", "known_error": "In our tests on 44 magnetic insulators of 3d metals, HSE06 missed the measured gap, mostly an edge of absorption, by 0.7 eV on average, and was usually too wide."}, "notes": ["Whether the gap is direct is judged in the zone of the magnetic cell, which is twice as large as the crystal's primitive cell and folds its bands.", "The remaining notes are on the crystal's structure and ground state.", "r²SCAN+U can choose the wrong magnetic order, or give one to a crystal that really has none."], "caution": "The crystal's structure or ground state is in some doubt; see the notes after the results.", "values": {"band_gap_eV": 1.8, "gap_type": "indirect", "least_direct_gap_eV": 1.84, "sizes_of_the_largest_moments_within_atomic_spheres_μB": {"Fe": 3.93}}, "structure": {"cell": {"a": 5.169, "b": 5.288, "c": 7.08, "alpha": 107.21, "beta": 107.63, "gamma": 98.03}, "sites": [["Li", "1a", 0, 0, 0], ["Li", "1a", 0.4719, 0.7536, 0.5269], ["Fe", "1a", 0.7429, 0.3869, 0.3179], ["Fe", "1a", 0.7424, 0.3902, 0.7986], ["P", "1a", 0.0718, 0.0232, 0.5647], ["P", "1a", 0.4256, 0.7531, 0.054], ["O", "1a", 0.0598, 0.7194, 0.4557], ["O", "1a", 0.1238, 0.6225, 0.8964], ["O", "1a", 0.3785, 0.1438, 0.7156], ["O", "1a", 0.4268, 0.0578, 0.1456], ["O", "1a", 0.4979, 0.6323, 0.23], ["O", "1a", 0.6362, 0.7232, 0.9384], ["O", "1a", 0.641, 0.4462, 0.5391], ["O", "1a", 0.8748, 0.0467, 0.6924], ["O", "1a", 0.9923, 0.1579, 0.3988], ["F", "1a", 0.8568, 0.3177, 0.0723]], "relaxed_in": "r²SCAN+U (U = 2.5 eV on Fe)", "starting_structure": "a calculated one from the Materials Project"}, "ground_state": {"method": "r²SCAN+U", "program": "dft", "energy_above_hull_meV_per_atom": 56, "band_gap_eV": 0.72, "magnetic_order": "antiferromagnetic"}, "notes_on_the_results": {"notes": ["The remaining notes are on the crystal's structure and ground state.", "The crystal's relaxation moved far from the starting structure."]}, "run_times": {"this_property": ["HSE06 single point with band energies (32 atoms, 3×3×3 k-mesh, bands at 10 k-points, spin-polarised): 3.0 min on 16 vCPUs (Intel Xeon)."]}}